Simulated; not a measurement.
{"formula": "WPt2Zn", "space_group": "P4/mmm", "property": "orbital make-up of the electronic states", "method": {"name": "r²SCAN, with Löwdin's projections of the states", "program": "our DFT code", "known_error": "In our tests on 61 crystals, our DFT code and VASP agreed within 0.05 eV on a centre and 1 point on a share nine times in ten, but another choice of orbitals often changes a share by 10 to 60% of itself, and typically moves a centre by 0.1 eV, or by 0.3 for an early metal's d and 0.7 for a metal's p."}, "notes": ["Our DFT code projects the states on free atoms' orbitals, made orthogonal by Löwdin's method, and our own script averages over energy, so counts and shares are approximate.", "A shell's centre is the mean energy of the middle 80% of its filled states, over all its element's atoms, and its marks are the means around their 10% and 90% points. Its count includes its share of the bonds, so a formally empty shell has one too.", "In our tests against measurement (in arXiv:1505.05245 and arXiv:2007.11150), r²SCAN put the d states of Zn and Cd 1.6 to 3.2 eV too high.", "Energies are from the Fermi level, and states are counted down to −12 eV, or −17 for W 5d and Zn 3d. A shell may have gaps between its marks, so its centre is a mean and needn't be a level. Weight in a distant band can pull a mark far out, and the centre too.", "Densities of states are of both spins, and are converged to about 5%, except beside narrow peaks and in dips. Those at the Fermi level are averaged over about 0.1 eV, so beside a steep edge they take in its tail.", "The rest of the states lies in shells that aren't named, such as most elements' outer s, or in no orbital, as between the atoms. Most metals' empty p shells aren't projected on, so their neighbours' counts and shares take in part of that weight.", "These states are calculated without spin–orbit coupling, which would split Pt 5d and W 5d."], "values": {"filled_shells": {"W 5d": {"electrons_per_atom": 5.0, "centre_eV": -3.47, "lower_mark_eV": -6.6, "upper_mark_eV": -0.7}, "Pt 5d": {"electrons_per_atom": 9.0, "centre_eV": -4.36, "lower_mark_eV": -6.8, "upper_mark_eV": -2.1}, "Zn 3d": {"electrons_per_atom": 10.0, "centre_eV": -7.78, "lower_mark_eV": -8.3, "upper_mark_eV": -6.6}}, "states_at_the_fermi_level_per_eV_per_atom": 0.48, "mean_states_per_eV_per_atom_in_ranges_from_the_fermi_level": {"−1.5 to 0 eV": 0.41, "−0.3 to 0 eV": 0.37, "0 to 0.3 eV": 0.63, "0 to 1.5 eV": 0.56}, "shares_at_the_fermi_level_percent": {"W 5d": 44, "Pt 5d": 38, "the rest": 18}, "states_at_the_fermi_level_per_eV_per_atom_of_its_element": {"W 5d": 0.84, "Pt 5d": 0.36, "Zn 3d": 0.009}}, "structure": {"cell": {"a": 2.772, "c": 7.69}, "sites": [["W", "1a", 0, 0, 0], ["Pt", "2h", 0.5, 0.5, 0.2532], ["Zn", "1b", 0, 0, 0.5]], "relaxed_in": "r²SCAN", "starting_structure": "a calculated one from the Alexandria database"}, "ground_state": {"method": "r²SCAN", "program": "our DFT code", "energy_above_hull_meV_per_atom": 37, "magnetic_order": "none"}, "notes_on_the_results": {"notes": ["Within 1.5 eV of the Fermi level the density of states, per eV and atom and averaged over about 0.1 eV, is highest (0.67) at +0.20 eV. Within 1.5 eV of the Fermi level it is lowest (0.35) at −0.40 eV."]}, "run_times": {"this_property": ["Our DFT code, r²SCAN single point with density of states (4 atoms, 845 k-points, 5,184-point k-mesh for the density of states): 22 s on 4 vCPUs (AMD EPYC)."]}}